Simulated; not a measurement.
{"formula": "AlTaO4", "space_group": "P2_1/c", "property": "band gap", "method": {"name": "HSE06, without phonons or spin–orbit coupling, but for the values that name the coupling", "program": "dft"}, "notes": ["The change that spin–orbit coupling makes to the gap is from HSE06 made self-consistent with it."], "structure": {"cell": {"a": 5.416, "b": 4.599, "c": 5.479, "beta": 114.49}, "sites": [["Al", "2a", 0, 0, 0], ["Ta", "2d", 0.5, 0, 0.5], ["O", "4e", 0.1497, 0.2009, 0.3477], ["O", "4e", 0.3404, 0.6884, 0.6437]], "relaxed_in": "r²SCAN", "starting_structure": "a calculated one from the Alexandria database"}, "values": {"band_gap_eV": 4.01, "gap_type": "direct", "valence_top_at": "Γ", "conduction_bottom_at": "Γ", "least_direct_gap_eV": 4.01, "band_gap_with_spin_orbit_eV": 3.97, "least_direct_gap_with_spin_orbit_eV": 3.97}, "ground_state": {"method": "r²SCAN", "program": "dft", "energy_above_hull_meV_per_atom": 64, "band_gap_eV": 2.93, "band_gap_with_spin_orbit_eV": 2.88, "magnetic_order": "none"}, "notes_on_the_results": {"notes": ["The remaining notes are on the crystal's structure and ground state.", "The crystal lies 64 meV per atom above another structure of this formula, a measured one (COD 9004254) in space group Pbcn."], "on_the_method": {"known_error": "In our tests on 35 oxides of early transition metals to which it gave over 4 eV, HSE06's gap was always wider than the measured one, mostly an edge of absorption, by 1.0 eV on average."}}, "run_times": {"this_property": ["HSE06 single point with band energies (12 atoms, 90 k-points, bands at 2 k-points): 16 s on 16 vCPUs (AMD EPYC).", "HSE06 single point (12 atoms, 36 k-points): 7 s on 16 vCPUs (AMD EPYC).", "HSE06+SOC single point (12 atoms, 36 k-points): 28 s on 16 vCPUs (AMD EPYC).", "Together these used 14 vCPU-minutes."]}}